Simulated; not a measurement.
{"formula": "TiAs", "space_group": "P6_3/mmc", "property": "phonon spectrum", "method": {"name": "harmonic phonons by finite displacements in r²SCAN", "program": "The DFT code for the forces and phonopy 4.13 for the interpolation, with our own scripts for the force constants and sums", "known_error": "In our tests on crystals that r²SCAN makes metals without moments, the entropy at 298 K was typically 2% from the measured one and at worst 13% too low (13 crystals), the highest optical frequency at Γ, without any longitudinal shift, typically 4% and at worst 14% (14), and the zone's boundary wasn't tested."}, "notes": ["The force constants are from frozen waves at 4 distinct wavevectors, on a superlattice that is at least 7 Å across.", "The electrons are smeared by 0.15 eV, which weakens any anomaly that comes from the Fermi surface.", "On a superlattice under 10 Å across the displacements may be off by 5% or more, since it has few of the long waves on which they rest.", "The sums over the modes are given whether or not the crystal survives to each temperature, and leave out anharmonicity, thermal expansion and the electrons' part.", "The k-points can move a metal's low modes far: in our tests a denser mesh raised one by half in one metal, and made a large imaginary one real in another.", "An instability that the Fermi surface causes between the calculated wavevectors could be missed, as could a weak one to a uniform strain.", "The Debye temperature is that of a Debye spectrum with the same mean frequency, and can lie far from the usual one, which rests on the sound waves.", "The dispersion's lines are in the reciprocal axes of the conventional cell, and run from Γ up to the wave that doubles the primitive cell. A point with * is interpolated, which is least sure for the lowest branches, and can make a real mode imaginary. On a superlattice under 10 Å across, a low mode with * can be off by half or more, as one was in our test of HfVGe."], "structure": {"cell": {"a": 3.643, "c": 12.026}, "sites": [["Ti", "4f", "1/3", "2/3", 0.6175], ["As", "2a", 0, 0, 0], ["As", "2c", "1/3", "2/3", 0.25]], "relaxed_in": "r²SCAN", "starting_structure": "a calculated one from the Materials Project"}, "values": {"has_imaginary_modes": false, "highest_frequency_cm-1": 305, "optical_frequencies_at_gamma_cm-1": [116, 116, 119, 119, 150, 155, 187, 187, 224, 224, 227, 242, 242, 272, 272, 279, 294, 294, 298, 298, 305], "frequencies_at_zone_boundary_cm-1": {"A": [62, 62, 62, 62, 82, 82, 163, 163, 163, 163, 206, 206, 235, 235, 235, 235, 271, 271, 295, 295, 296, 296, 296, 296], "M": [87, 119, 125, 144, 145, 149, 158, 164, 174, 186, 198, 207, 212, 216, 222, 222, 241, 264, 281, 287, 288, 294, 295, 300], "L": [104, 104, 127, 127, 151, 151, 171, 171, 177, 177, 193, 193, 218, 218, 224, 224, 253, 253, 285, 285, 294, 294, 295, 295]}, "dispersion_cm-1": {"(ζ, 0, 0)": {"ζ = 0": [0, 0, 0, 116, 116, 119, 119, 150, 155, 187, 187, 224, 224, 227, 242, 242, 272, 272, 279, 294, 294, 298, 298, 305], "ζ = 1/8*": [42, 56, 68, 105, 108, 118, 125, 168, 174, 183, 186, 198, 225, 240, 242, 242, 264, 272, 275, 293, 295, 296, 297, 303], "ζ = 1/4*": [79, 95, 100, 113, 126, 132, 136, 161, 168, 184, 196, 201, 225, 232, 238, 238, 253, 267, 275, 292, 292, 294, 294, 300], "ζ = 3/8*": [102, 108, 110, 129, 138, 146, 152, 169, 182, 184, 188, 201, 215, 218, 228, 239, 244, 261, 279, 289, 289, 293, 294, 300], "ζ = 1/2": [87, 119, 125, 144, 145, 149, 158, 164, 174, 186, 198, 207, 212, 216, 222, 222, 241, 264, 281, 287, 288, 294, 295, 300]}, "(ζ, ζ, 0)": {"ζ = 0": [0, 0, 0, 116, 116, 119, 119, 150, 155, 187, 187, 224, 224, 227, 242, 242, 272, 272, 279, 294, 294, 298, 298, 305], "ζ = 1/6*": [95, 96, 110, 116, 122, 129, 155, 171, 171, 179, 192, 195, 218, 237, 239, 239, 250, 266, 275, 289, 291, 292, 296, 297], "ζ = 1/4*": [99, 103, 123, 136, 140, 155, 162, 165, 170, 183, 191, 205, 222, 222, 224, 245, 250, 257, 275, 286, 288, 290, 292, 296], "ζ = 1/3*": [96, 105, 132, 132, 140, 140, 175, 182, 184, 184, 189, 189, 221, 232, 232, 242, 248, 248, 273, 284, 288, 288, 293, 293], "ζ = 1/2": [87, 119, 125, 144, 145, 149, 158, 164, 174, 186, 198, 207, 212, 216, 222, 222, 241, 264, 281, 287, 288, 294, 295, 300]}, "(0, 0, ζ)": {"ζ = 0": [0, 0, 0, 116, 116, 119, 119, 150, 155, 187, 187, 224, 224, 227, 242, 242, 272, 272, 279, 294, 294, 298, 298, 305], "ζ = 1/8*": [16, 16, 21, 105, 105, 130, 130, 136, 168, 185, 185, 225, 225, 226, 242, 242, 271, 272, 281, 294, 294, 298, 298, 305], "ζ = 1/4*": [31, 31, 42, 91, 91, 119, 142, 142, 180, 180, 182, 221, 228, 228, 240, 240, 270, 271, 285, 294, 294, 297, 297, 302], "ζ = 3/8*": [46, 46, 62, 76, 76, 101, 153, 153, 172, 172, 195, 215, 231, 231, 238, 238, 270, 271, 290, 295, 295, 296, 296, 299], "ζ = 1/2": [62, 62, 62, 62, 82, 82, 163, 163, 163, 163, 206, 206, 235, 235, 235, 235, 271, 271, 295, 295, 296, 296, 296, 296]}}, "density_of_states": {"bin_width_cm-1": 20, "percent_of_modes": [0, 0, 1, 1, 4, 8, 7, 7, 10, 9, 5, 12, 8, 4, 23, 0]}, "mean_frequency_cm-1": 205, "mean_frequency_by_element_cm-1": {"Ti": 219, "As": 192}, "debye_temperature_of_the_mean_frequency_K": 394, "widest_gap_cm-1": 0, "zero_point_energy_meV_per_atom": 38.2, "vibrational_free_energy_meV_per_atom": {"50 K": 38, "100 K": 36, "200 K": 22, "298 K": -2, "600 K": -118, "1000 K": -331}, "vibrational_entropy_J_per_K_mol_atoms": {"50 K": 1.5, "100 K": 7.3, "200 K": 19.2, "298 K": 27.9, "600 K": 44.5, "1000 K": 57.1}, "isochoric_heat_capacity_J_per_K_mol_atoms": {"50 K": 4.2, "100 K": 12.9, "200 K": 20.6, "298 K": 22.8, "600 K": 24.4, "1000 K": 24.7}, "isochoric_specific_heat_at_298_K_J_per_g_K": 0.372, "mean_on_site_force_constant_N_per_m": {"Ti": 147, "As": 183}, "rms_displacement_along_one_axis_at_298_K_Å": {"Ti": 0.074, "As": 0.067}, "rms_displacement_along_one_axis_at_0_K_Å": {"Ti": 0.043, "As": 0.037}, "rms_displacement_by_axis_at_298_K_Å": {"Ti": {"c": 0.066, "perpendicular to c": 0.078}, "As": {"c": 0.068, "perpendicular to c": 0.066}}}, "ground_state": {"method": "r²SCAN", "program": "dft", "energy_above_hull_meV_per_atom": 0, "magnetic_order": "none"}, "notes_on_the_results": {"notes": ["The zone's boundary is listed only where a wave doubles the cell. The softest mode there has 62% of its kinetic energy on As and 38% on Ti, and moves the atoms mostly perpendicular to c.", "The spectrum has no gap wider than 6 cm⁻¹."]}, "run_times": {"this_property": ["r²SCAN single point (8 atoms, 768 k-points): 11 s on 4 vCPUs (AMD EPYC).", "r²SCAN single point, 17 runs: from 27 s (8 atoms, 768 k-points) to 70 s (16 atoms, 384 k-points) on 16 vCPUs (AMD EPYC), summing to 14 min.", "phonopy, phonon spectrum and thermal properties from given force constants (8 atoms): 3 s on 4 vCPUs (AMD EPYC).", "phonopy, phonon density of states from given force constants (8 atoms): 3 s on 4 vCPUs (AMD EPYC).", "phonopy, phonon dispersion from given force constants (8 atoms): 2 s on 4 vCPUs (AMD EPYC).", "Together these used 3.7 vCPU-hours."]}}